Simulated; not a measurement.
{"formula": "Cs2HfF6", "space_group": "P-3m1", "property": "point defect", "of": {"defect": "Nb on Hf's site"}, "method": {"name": "r²SCAN supercell at one k-point, searched from several starting structures in PBEsol, relaxed in VASP, given its energies by single points in our DFT code, corrected for its size, and set against HSE06's band edges", "program": "VASP 6.6.1 for the supercells' structures, with our DFT code for their energies, our DFT code for the band edges and the permittivity, and pydefect 0.10.1 for the correction", "known_error": "Twenty donors' levels were 0.15 eV from measured ones on average, but the seven deeper than 0.1 eV were 0.4 off and the worst 1.4; formation energies were 0.5 eV off for Schottky and Frenkel pairs, nearly all in halides, and a like calculation of neutral oxygen vacancies was 0.8 eV off. All those tests but the oxygen vacancies' had VASP's energies for the supercells, and not our DFT code's. The cells weren't relaxed again in our DFT code, which would usually change the energies only slightly. A capture's relaxation and emission peak are more sensitive to that."}, "notes": ["Charges from +1 to −3 were calculated, in a supercell of 54 atoms whose images lie 10.0 Å apart. There, at one mean-value k-point, away from Γ, VASP relaxed 21 defect structures with PBEsol, and then, with r²SCAN, the best at each charge that the defect held. A relaxation stops, often at its first step in the second functional, once it is predicted to gain under 4 meV more in the first or 8 meV in the second, and that gain is counted. One that runs out of steps may have up to 50 meV left. The size correction (after Kumagai and Oba) uses a static permittivity of 7.2 to 7.5 by axis.", "Where Nb has a partly filled d or f shell, its levels are less sure, since r²SCAN misplaces such a shell.", "The remaining notes are on the crystal's structure and ground state.", "The gap of a halide in r²SCAN is typically 25 to 35% too narrow, by our tests."], "caution": "The crystal's structure or ground state is in some doubt; see the notes after the results.", "values": {"host_band_gap_eV": 9.58, "stable_charges": [1, 0, -1, -2], "transition_levels": [{"charges": "+1/0", "above_valence_band_eV": 5.81, "below_conduction_band_eV": 3.77}, {"charges": "0/-1", "above_valence_band_eV": 7.78, "below_conduction_band_eV": 1.8}, {"charges": "-1/-2", "above_valence_band_eV": 9.21, "below_conduction_band_eV": 0.36}], "formation_energy_with_fermi_level_at_valence_band_top_eV": {"+1": -5.84, "0": -0.03, "-1": 7.75, "-2": 16.96, "-3": 27.28}, "formation_energy_with_fermi_level_in_mid_gap_eV": -1.05, "growth_for_these_energies": {"favours_the_defect": "most", "chemical_potentials_from_elements_at_0_K_eV": {"Nb": 0.0, "Hf": -3.96}, "in_equilibrium_with": ["solid Cs₂NbF₆ from the Materials Project"]}, "unpaired_electrons": {"+1": 0, "0": 1, "-1": 2, "-2": 3}, "capture_of_a_carrier": {"charge_before": 0, "captures": "hole", "zero_phonon_line_eV": 5.81, "relaxation_energy_eV": null, "mean_phonon_energy_meV": null, "huang_rhys_factor": null, "classical_barrier_to_nonradiative_capture_eV": null, "emission_peak_if_radiative_eV": null, "emission_width_at_300_K_eV": null}}, "structure": {"cell": {"a": 6.382, "c": 4.982}, "sites": [["Cs", "2d", "1/3", "2/3", 0.3033], ["Hf", "1a", 0, 0, 0], ["F", "6i", 0.1514, 0.8486, 0.7778]], "relaxed_in": "r²SCAN", "starting_structure": "a measured one from the Crystallography Open Database"}, "ground_state": {"method": "r²SCAN", "program": "our DFT code", "energy_above_hull_meV_per_atom": 0, "magnetic_order": "none"}, "notes_on_the_results": {"notes": ["Aligned by the mean electrostatic potential, HSE06's valence-band top lies 1.04 eV below r²SCAN's, and its conduction-band bottom 0.27 eV above r²SCAN's, whose gap is 8.27 eV with the supercell's settings. These values leave out spin–orbit coupling, which narrows the ground state's gap by 0.06 eV. Unless it is said below, a deep level stays put while those edges move, so its depth changes by that edge's shift.", "The formation energies and levels are from single points in our DFT code with r²SCAN, at the same k-point, on the structures that VASP relaxed: the perfect cell's and the defect's at charges of +1, 0, −1, −2 and −3. The elements' energies are our DFT code's too, as the chemical potentials are. The structures, the spins, the orbitals that decide which states count and the relaxation that follows a capture are VASP's. So are r²SCAN's own gap and band edges above, and the energy by which the perfect crystal traps a carrier, which therefore compares only roughly with the energies here.", "At a charge of +1, it has 6 F at 1.93 Å, where Hf had 6 F at 2.01 Å. At a charge of 0, with one unpaired electron and 93% of the atoms' spin on one Nb, it has 6 F at 2.00 Å, where Hf had 6 F at 2.01 Å. At a charge of −1, with two unpaired electrons and 93% of the atoms' spin on one Nb, it has 6 F at 2.12 Å, where Hf had 6 F at 2.01 Å. At a charge of −2, with three unpaired electrons and 95% of the atoms' spin on one Nb, it has 6 F at 2.24 Å, where Hf had 6 F at 2.01 Å.", "At a charge of 0 the defect can capture a hole from the valence-band top, which frees 5.81 eV. The energy that the atoms then give to phonons is too sensitive to the small forces that were left on the initial structure, so it isn't given, and nor is what follows from it. Any error in HSE06's gap passes into these energies. Transitions within Nb's own d or f shells weren't calculated. The hole is taken from its band's edge, though by this method it first traps itself in this crystal, by 1.89 eV, which would lower the zero-phonon line by as much.", "F₂ is taken as no richer than at 1000 K and 1 bar, and all else is at 0 K. With the Fermi level less than 5.84 eV above the valence-band top, or less than 1.83 eV below the conduction-band bottom, its energy is below zero, so it would form until it had pushed the Fermi level back. When neutral it costs about nothing, so it mixes freely with the host.", "The size correction reaches 2.7 eV, so the energy at a charge of −3 is less sure. By this method, the last electron at a charge of −2 is bound hardly more deeply, if at all, than one that traps itself in the perfect crystal, which gains 1.31 eV with its self-interaction avoided. So it may belong or pass to the host, and that charge may not be stable. Each charge's spin was chosen at a k-point that splits degenerate levels, and in PBEsol unless another came close there, so a higher one may be the true one. Only the nearest neighbours are listed, so longer bonds may be left out. HSE06 often makes so wide a gap too narrow, by a few tenths of an eV or, in the widest, by over 2 eV, so levels may lie further from one edge or both than is given, and one just inside the true gap may be missed. The edges' error also passes into the formation energies of charged states, and of those with a shallow or localised carrier.", "The remaining notes are on the crystal's structure and ground state.", "Learned potentials relaxed some other structures of this formula and put them higher, and DFT didn't calculate them, so one may still be lower."]}, "run_times": {"this_property": ["Our DFT code, r²SCAN single point (9 atoms, 60 k-points): 3 s on 4 vCPUs (Intel Xeon Platinum 8488C).", "Our DFT code, HSE06 single point with band energies (9 atoms, 36 k-points, bands at 2 k-points): 36 s on 16 vCPUs (Intel Xeon).", "Our DFT code, r²SCAN single point with band energies (9 atoms, 150 k-points, bands at 4 k-points): 8 s on 4 vCPUs (Intel Xeon 6975P-C).", "Our DFT code, r²SCAN DFPT Γ-point phonons, permittivity and Born charges with their ground state (9 atoms, 60 k-points, further k-points of its own for the field's response): 32 s on 4 vCPUs (AMD EPYC).", "pydefect, finite-size charge corrections, 24 runs: 2 to 3 s each on 4 vCPUs, summing to 56 s.", "Our DFT code, r²SCAN single point, 6 runs (54 atoms, 1 k-point): from 16 s to 1.7 min (spin-polarised, charged cell) on 4 vCPUs (Intel Xeon), summing to 6.3 min.", "Its runs, timed or not, include those on the perfect crystal, and any on an element, but not those behind its hull of competing phases."]}}